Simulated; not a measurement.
{"formula": "Rb", "space_group": "Im-3m", "property": "the elastic constants, and the bulk, shear and Young's moduli", "method": {"name": "small strains, starting from the crystal as relaxed in PBEsol", "program": "our DFT code", "run_in": "PBEsol", "as_run": ["Our DFT code strained the relaxed crystal, in PBEsol."], "by_quantity": ["elastic constant C₁₁, elastic constant C₁₂, elastic constant C₁₃, elastic constant C₃₃, elastic constant C₄₄, elastic constant C₆₆: PBEsol; from a calculation that gave no moduli"], "in_general": "The cell is strained slightly along each independent direction, its atoms are relaxed, and the elastic constants are read from the stresses, in the ground state's own method and magnetic order. The moduli are Hill's means for a dense polycrystal at 0 K. They say how a perfect crystal gives at first, and nothing of when it yields or breaks. Our DFT code, VASP or ABINIT gives the forces and stresses, and our own scripts fit the constants to them. Outside our DFT code they also relax the atoms, and they correct VASP's stress for its cutoff."}, "notes": ["Our DFT code strained the relaxed crystal, in PBEsol."], "caution": "Some of these results are doubtful; see the notes after them.", "values": {"bulk_modulus_in_GPa": null, "shear_modulus_in_GPa": null, "Young's_modulus_in_GPa": null}, "structure": {"cell": {"a": 5.569}, "sites": [["Rb", "2a", 0, 0, 0]], "relaxed_in": "PBEsol", "starting_structure": "a measured one from the Crystallography Open Database"}, "notes_on_the_results": {"notes": ["Elastic constants in GPa (atoms relaxed under strains of about 2%): C₁₁ = 3.3, C₁₂ = 2.8, C₄₄ = 2.1.", "Hill's mean would give a bulk modulus of 2.9 GPa and a shear modulus of 1.0 GPa. Those may be far off, and don't count as results, since a strain in the proportions ε₁ = ε₂ = −0.5, ε₃ = 1 costs too little to tell whether the crystal is mechanically stable."]}, "run_times": {"this_calculation": ["Our DFT code, PBEsol relaxation in a fixed cell for the elastic constants, 2 runs (1 atom, 17×17×17 k-mesh, 1 step): 6 s each on 4 vCPUs (AMD EPYC)."]}}